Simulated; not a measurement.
{"formula": "NaI", "space_group": "Fm-3m", "property": "relaxed structure and ground state", "method": {"name": "vdW-DF-cx", "program": "VASP 6.6.1", "in_general": "The crystal is relaxed with density functional theory in VASP, a plane-wave PAW code, using vdW-DF-cx, a nonlocal van der Waals functional, with spin. DFT starts from a learned potential's guess (PET-MAD or PET-OMat) where that lies near the starting structure, and from the starting structure too where the guess goes far. A few collinear magnetic orders are tried wherever a moment survives, and the relaxation keeps the starting symmetry unless such an order lowers it. All this is at 0 K, for perfectly ordered crystals, without zero-point energy, spin–orbit coupling or a Hubbard U. VASP gives the energies, forces and stresses, and our own optimiser moves the atoms and the cell, with the stress corrected for the finite cutoff.", "caveats": ["Spin–orbit coupling, which is left out, may narrow this gap. In our tests on 207 iodides, pooled over methods from PBE and r²SCAN to hybrids and G₀W₀, it took 0.2 eV off the gap in the median, and up to 0.5."]}, "values": {"volume_Å3_per_atom": 33.76, "density_g_per_cm3": 3.69, "formation_energy_eV_per_atom": -1.305, "band_gap_eV": 3.73, "least_direct_gap_eV": 3.73, "magnetic_order": "none"}, "structure": {"cell": {"a": 6.464}, "sites": [["Na", "4a", 0, 0, 0], ["I", "4b", 0.5, 0.5, 0.5]], "relaxed_in": "vdW-DF-cx", "starting_structure": "a measured one from the Crystallography Open Database", "before_relaxation": {"space_group": "Fm-3m", "cell": {"a": 6.473}, "sites": [["Na", "4a", 0, 0, 0], ["I", "4b", 0.5, 0.5, 0.5]]}}, "measured": ["Measured at an unlisted temperature: a = 6.473 Å (Wyckoff, Crystal Structures, volume 1, 1963; COD 9008681). The relaxed volume is 0.4% smaller."], "notes_on_the_results": {"notes": ["Relaxed NaI: space group Fm-3m, 2 atoms in the primitive cell, 33.76 Å³ per atom, 3.69 g/cm³", "Neighbours: Na has 6 I at 3.23 Å [NaI₆ octahedron]. I has 6 Na at 3.23 Å.", "Formation energy: −1.305 eV per atom, from bcc Na (space group Im-3m) and solid I₂ (space group Cmce).", "Magnetism: no moments survive from a start with parallel spins.", "Band gap (vdW-DF-cx): 3.73 eV, direct, at Γ. Spin–orbit coupling, which is left out, may narrow this gap. In our tests on 207 iodides, pooled over methods from PBE and r²SCAN to hybrids and G₀W₀, it took 0.2 eV off the gap in the median, and up to 0.5."]}, "run_times": {"this_calculation": ["VASP, vdW-DF-cx single point, 2 runs (2 atoms): 8 s (4×4×4 k-mesh, spin-polarised, light settings) and 10 s (7×7×7 k-mesh) on 16 vCPUs (AMD EPYC).", "The learned potential PET-OMat, finite-difference Hessian to precondition DFT's relaxation (2 atoms): 10 s on 4 vCPUs (AMD EPYC).", "VASP, vdW-DF-cx relaxation (2 atoms, 4×4×4 k-mesh, 3 steps): 18 s on 16 vCPUs (AMD EPYC).", "VASP, vdW-DF-cx single point with band energies (2 atoms, 5×5×5 k-mesh, bands at 49 k-points): 13 s on 16 vCPUs (AMD EPYC).", "Together these used 14 vCPU-minutes."]}}